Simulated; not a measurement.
{"material": "amorphous Hf₀.₇P₀.₃O₂.₁₅ on GaN", "family": "amorphous insulators on GaN and silicon carbide", "design": {"channel": "GaN", "host": "Hf", "guest": "P", "share": 0.3, "nitrogen": 0}, "what": "one periodic stack of amorphous Hf₀.₇P₀.₃O₂.₁₅ and GaN(0001), with two interfaces", "formula": "Ga120Hf24H18N120O82P10", "method": "Quenched from the melt with the learned potential PET-MAD, and partly relaxed in r²SCAN with the channel's inner planes held. The barriers use this stack's line-up, HSE06 edges for the channel, and dielectric-dependent PBE0 edges for the vibrating glass. The channel is two mirrored halves, whose backs are capped with hydrogen and face each other across a gap.", "check_against_measurements": {"summary": "Barriers for holes were compared with 18 photoemission values from three groups, mostly of simple oxides on GaN. A change of insulator within one group's values was 0.63 eV off, against 1.03 eV for predicting no change, but among the metal oxides alone it was hardly better than predicting no change. Barriers for electrons failed the same check (1.6 eV off, no better than no change), and oxynitrides, the interface's own dipole and the other properties are unchecked.", "properties": {"barrier for holes": {"bar": "missed, with an error in a change of 0.63 eV, where 0.5 was allowed and predicting no change gives 1.03", "least_change_taken_as_resolved": "0.65 eV"}}, "failed": {"barrier for electrons": "an error in a change of 1.63 eV, against a bar of 0.50 and 1.60 for predicting no change"}}, "known_limit": "Against 12 measured cases on GaN and SiC, ten of this method's conduction edges were within about 0.8 eV, as often high as low. MgO's was about 3 eV too low, and that of an oxide of Al and Ti 1.5 eV too high. So a change in the barrier for electrons between insulators was no better than predicting none.", "caveats": ["By our own rule, a cell is partly crystallised if its cations' strongest Bragg peak is over half a perfect crystal's. Glassy ones have 0.15 to 0.4 of it, and some lie between.", "The hybrid's gaps of these glasses can miss those of real films by about 2 eV either way. Silica's is 9.9 eV against a measured 8.9 (Afanas'ev and Stesmans, 2000), and MgO's barriers on GaN are 2.3 eV for holes and 0.1 for electrons, against a measured 1.2 and 2.8 (Supardan and colleagues, 2019)."], "against_photoemission": "This very pair wasn't compared. In the check's HfO₂ on GaN, the barrier for holes is 0.31 eV above the median of 2 series of measurements (whose values span 1.3 eV). This design may miss by another amount.", "quench_ps": 13.8, "partly_crystallised": false, "strongest_bragg_peak_of_the_cations": 0.208, "barriers_ev": {"electrons": 2.429, "holes": 1.634}, "r2scan_gap_at_one_k_point_ev": 1.954, "largest_force_left_ev_angstrom": 0.088, "structure_from_learned_potential": {"lattice_angstrom": [[9.567, 5.524, 0.0], [-9.567, 5.524, 0.0], [0.0, 0.0, 48.74]], "sites_fractional": [["Ga", 0.9899, 0.4874, 0.5757], ["Ga", 0.1622, 0.8282, 0.5747], ["Ga", 0.0021, 0.0019, 0.5771], ["Ga", 0.162, 0.3266, 0.5756], ["Ga", 0.33, 0.6681, 0.5769], ["Ga", 0.3319, 0.1643, 0.5748], ["Ga", 0.493, 0.4961, 0.5743], ["Ga", 0.6708, 0.8368, 0.5789], ["Ga", 0.5008, 0.0048, 0.5757], ["Ga", 0.6667, 0.3483, 0.5745], ["Ga", 0.8374, 0.6698, 0.5752], ["Ga", 0.8267, 0.167, 0.5762], ["N", 0.1598, 0.659, 0.5633], ["N", 0.3291, 0.9943, 0.5619], ["N", 0.1662, 0.1664, 0.562], ["N", 0.3264, 0.4984, 0.5628], ["N", 0.5024, 0.8346, 0.5645], ["N", 0.4952, 0.3331, 0.5614], ["N", 0.6661, 0.6667, 0.5643], ["N", 0.8339, 0.9985, 0.5631], ["N", 0.6631, 0.1758, 0.5628], ["N", 0.8365, 0.507, 0.561], ["N", 0.9997, 0.8353, 0.5622], ["N", 0.9978, 0.3257, 0.5622], ["Ga", 0.1656, 0.6653, 0.5228], ["Ga", 0.3328, 0.9992, 0.5223], ["Ga", 0.1661, 0.1664, 0.5224], ["Ga", 0.3316, 0.4995, 0.5226], ["Ga", 0.5011, 0.8335, 0.5235], ["Ga", 0.4993, 0.333, 0.5219], ["Ga", 0.6673, 0.6676, 0.5232], ["Ga", 0.8337, 0.9993, 0.5233], ["Ga", 0.6663, 0.1679, 0.5227], ["Ga", 0.8342, 0.5013, 0.5217], ["Ga", 0.0, 0.8342, 0.5224], ["Ga", 0.9997, 0.3318, 0.5224], ["N", 0.0, 0.5, 0.5092], ["N", 0.1667, 0.8333, 0.5092], ["N", 0.0, 0.0, 0.5092], ["N", 0.1667, 0.3333, 0.5092], ["N", 0.3333, 0.6667, 0.5092], ["N", 0.3333, 0.1667, 0.5092], ["N", 0.5, 0.5, 0.5092], ["N", 0.6667, 0.8333, 0.5092], ["N", 0.5, 0.0, 0.5092], ["N", 0.6667, 0.3333, 0.5092], ["N", 0.8333, 0.6667, 0.5092], ["N", 0.8333, 0.1667, 0.5092], ["Ga", 0.0, 0.5, 0.4691], ["Ga", 0.1667, 0.8333, 0.4691], ["Ga", 0.0, 0.0, 0.4691], ["Ga", 0.1667, 0.3333, 0.4691], ["Ga", 0.3333, 0.6667, 0.4691], ["Ga", 0.3333, 0.1667, 0.4691], ["Ga", 0.5, 0.5, 0.4691], ["Ga", 0.6667, 0.8333, 0.4691], ["Ga", 0.5, 0.0, 0.4691], ["Ga", 0.6667, 0.3333, 0.4691], ["Ga", 0.8333, 0.6667, 0.4691], ["Ga", 0.8333, 0.1667, 0.4691], ["N", 0.1667, 0.6667, 0.456], ["N", 0.3333, 1.0, 0.456], ["N", 0.1667, 0.1667, 0.456], ["N", 0.3333, 0.5, 0.456], ["N", 0.5, 0.8333, 0.456], ["N", 0.5, 0.3333, 0.456], ["N", 0.6667, 0.6667, 0.456], ["N", 0.8333, 1.0, 0.456], ["N", 0.6667, 0.1667, 0.456], ["N", 0.8333, 0.5, 0.456], ["N", 0.0, 0.8333, 0.456], ["N", 1.0, 0.3333, 0.456], ["Ga", 0.1667, 0.6667, 0.4158], ["Ga", 0.3333, 1.0, 0.4158], ["Ga", 0.1667, 0.1667, 0.4158], ["Ga", 0.3333, 0.5, 0.4158], ["Ga", 0.5, 0.8333, 0.4158], ["Ga", 0.5, 0.3333, 0.4158], ["Ga", 0.6667, 0.6667, 0.4158], ["Ga", 0.8333, 1.0, 0.4158], ["Ga", 0.6667, 0.1667, 0.4158], ["Ga", 0.8333, 0.5, 0.4158], ["Ga", 0.0, 0.8333, 0.4158], ["Ga", 1.0, 0.3333, 0.4158], ["N", 0.0, 0.5, 0.4027], ["N", 0.1667, 0.8333, 0.4027], ["N", 0.0, 0.0, 0.4027], ["N", 0.1667, 0.3333, 0.4027], ["N", 0.3333, 0.6667, 0.4027], ["N", 0.3333, 0.1667, 0.4027], ["N", 0.5, 0.5, 0.4027], ["N", 0.6667, 0.8333, 0.4027], ["N", 0.5, 0.0, 0.4027], ["N", 0.6667, 0.3333, 0.4027], ["N", 0.8333, 0.6667, 0.4027], ["N", 0.8333, 0.1667, 0.4027], ["Ga", 0.0, 0.5, 0.3625], ["Ga", 0.1667, 0.8333, 0.3625], ["Ga", 0.0, 0.0, 0.3625], ["Ga", 0.1667, 0.3333, 0.3625], ["Ga", 0.3333, 0.6667, 0.3625], ["Ga", 0.3333, 0.1667, 0.3625], ["Ga", 0.5, 0.5, 0.3625], ["Ga", 0.6667, 0.8333, 0.3625], ["Ga", 0.5, 0.0, 0.3625], ["Ga", 0.6667, 0.3333, 0.3625], ["Ga", 0.8333, 0.6667, 0.3625], ["Ga", 0.8333, 0.1667, 0.3625], ["N", 0.1667, 0.6667, 0.3494], ["N", 0.3333, 1.0, 0.3494], ["N", 0.1667, 0.1667, 0.3494], ["N", 0.3333, 0.5, 0.3494], ["N", 0.5, 0.8333, 0.3494], ["N", 0.5, 0.3333, 0.3494], ["N", 0.6667, 0.6667, 0.3494], ["N", 0.8333, 1.0, 0.3494], ["N", 0.6667, 0.1667, 0.3494], ["N", 0.8333, 0.5, 0.3494], ["N", 0.0, 0.8333, 0.3494], ["N", 1.0, 0.3333, 0.3494], ["H", 0.3333, 1.0, 0.3285], ["H", 0.1667, 0.1667, 0.3285], ["H", 0.3333, 0.5, 0.3285], ["H", 0.5, 0.8333, 0.3285], ["H", 0.6667, 0.6667, 0.3285], ["H", 0.6667, 0.1667, 0.3285], ["H", 0.8333, 0.5, 0.3285], ["H", 0.0, 0.8333, 0.3285], ["H", 1.0, 0.3333, 0.3285], ["Ga", 0.9957, 0.5007, 0.9977], ["Ga", 0.1689, 0.8414, 0.9989], ["Ga", 0.996, 0.003, 0.0007], ["Ga", 0.1644, 0.3343, 0.0018], ["Ga", 0.3328, 0.6677, 0.006], ["Ga", 0.3336, 0.1714, 0.9993], ["Ga", 0.5023, 0.5022, 0.0014], ["Ga", 0.6682, 0.8337, 0.999], ["Ga", 0.5021, 0.0044, 0.0011], ["Ga", 0.6644, 0.3348, 0.0004], ["Ga", 0.8348, 0.67, 0.9993], ["Ga", 0.8309, 0.172, 0.0015], ["N", 0.1649, 0.6698, 0.0115], ["N", 0.3346, 0.0037, 0.0127], ["N", 0.1656, 0.1673, 0.0136], ["N", 0.3317, 0.5015, 0.0142], ["N", 0.5007, 0.8347, 0.0126], ["N", 0.4981, 0.3332, 0.0138], ["N", 0.669, 0.6689, 0.0135], ["N", 0.829, 0.0029, 0.0137], ["N", 0.6648, 0.1687, 0.0144], ["N", 0.8339, 0.5039, 0.0129], ["N", 0.0019, 0.8377, 0.0129], ["N", 0.0004, 0.3404, 0.0137], ["Ga", 0.1643, 0.6667, 0.0532], ["Ga", 0.3333, 0.0008, 0.0529], ["Ga", 0.1667, 0.1661, 0.0534], ["Ga", 0.3333, 0.4988, 0.0543], ["Ga", 0.5022, 0.835, 0.0537], ["Ga", 0.4998, 0.3326, 0.0534], ["Ga", 0.6678, 0.6672, 0.0532], ["Ga", 0.8329, 0.0004, 0.0533], ["Ga", 0.6669, 0.1675, 0.0538], ["Ga", 0.8334, 0.5007, 0.0528], ["Ga", 1.0, 0.8338, 0.053], ["Ga", 1.0, 0.3347, 0.0534], ["N", 0.0, 0.5, 0.0664], ["N", 0.1667, 0.8333, 0.0664], ["N", 0.0, 0.0, 0.0664], ["N", 0.1667, 0.3333, 0.0664], ["N", 0.3333, 0.6667, 0.0664], ["N", 0.3333, 0.1667, 0.0664], ["N", 0.5, 0.5, 0.0664], ["N", 0.6667, 0.8333, 0.0664], ["N", 0.5, 0.0, 0.0664], ["N", 0.6667, 0.3333, 0.0664], ["N", 0.8333, 0.6667, 0.0664], ["N", 0.8333, 0.1667, 0.0664], ["Ga", 0.0, 0.5, 0.1066], ["Ga", 0.1667, 0.8333, 0.1066], ["Ga", 0.0, 0.0, 0.1066], ["Ga", 0.1667, 0.3333, 0.1066], ["Ga", 0.3333, 0.6667, 0.1066], ["Ga", 0.3333, 0.1667, 0.1066], ["Ga", 0.5, 0.5, 0.1066], ["Ga", 0.6667, 0.8333, 0.1066], ["Ga", 0.5, 0.0, 0.1066], ["Ga", 0.6667, 0.3333, 0.1066], ["Ga", 0.8333, 0.6667, 0.1066], ["Ga", 0.8333, 0.1667, 0.1066], ["N", 0.1667, 0.6667, 0.1197], ["N", 0.3333, 1.0, 0.1197], ["N", 0.1667, 0.1667, 0.1197], ["N", 0.3333, 0.5, 0.1197], ["N", 0.5, 0.8333, 0.1197], ["N", 0.5, 0.3333, 0.1197], ["N", 0.6667, 0.6667, 0.1197], ["N", 0.8333, 1.0, 0.1197], ["N", 0.6667, 0.1667, 0.1197], ["N", 0.8333, 0.5, 0.1197], ["N", 0.0, 0.8333, 0.1197], ["N", 1.0, 0.3333, 0.1197], ["Ga", 0.1667, 0.6667, 0.1599], ["Ga", 0.3333, 1.0, 0.1599], ["Ga", 0.1667, 0.1667, 0.1599], ["Ga", 0.3333, 0.5, 0.1599], ["Ga", 0.5, 0.8333, 0.1599], ["Ga", 0.5, 0.3333, 0.1599], ["Ga", 0.6667, 0.6667, 0.1599], ["Ga", 0.8333, 1.0, 0.1599], ["Ga", 0.6667, 0.1667, 0.1599], ["Ga", 0.8333, 0.5, 0.1599], ["Ga", 0.0, 0.8333, 0.1599], ["Ga", 1.0, 0.3333, 0.1599], ["N", 0.0, 0.5, 0.173], ["N", 0.1667, 0.8333, 0.173], ["N", 0.0, 0.0, 0.173], ["N", 0.1667, 0.3333, 0.173], ["N", 0.3333, 0.6667, 0.173], ["N", 0.3333, 0.1667, 0.173], ["N", 0.5, 0.5, 0.173], ["N", 0.6667, 0.8333, 0.173], ["N", 0.5, 0.0, 0.173], ["N", 0.6667, 0.3333, 0.173], ["N", 0.8333, 0.6667, 0.173], ["N", 0.8333, 0.1667, 0.173], ["Ga", 0.0, 0.5, 0.2131], ["Ga", 0.1667, 0.8333, 0.2131], ["Ga", 0.0, 0.0, 0.2131], ["Ga", 0.1667, 0.3333, 0.2131], ["Ga", 0.3333, 0.6667, 0.2131], ["Ga", 0.3333, 0.1667, 0.2131], ["Ga", 0.5, 0.5, 0.2131], ["Ga", 0.6667, 0.8333, 0.2131], ["Ga", 0.5, 0.0, 0.2131], ["Ga", 0.6667, 0.3333, 0.2131], ["Ga", 0.8333, 0.6667, 0.2131], ["Ga", 0.8333, 0.1667, 0.2131], ["N", 0.1667, 0.6667, 0.2263], ["N", 0.3333, 1.0, 0.2263], ["N", 0.1667, 0.1667, 0.2263], ["N", 0.3333, 0.5, 0.2263], ["N", 0.5, 0.8333, 0.2263], ["N", 0.5, 0.3333, 0.2263], ["N", 0.6667, 0.6667, 0.2263], ["N", 0.8333, 1.0, 0.2263], ["N", 0.6667, 0.1667, 0.2263], ["N", 0.8333, 0.5, 0.2263], ["N", 0.0, 0.8333, 0.2263], ["N", 1.0, 0.3333, 0.2263], ["H", 0.3333, 1.0, 0.2472], ["H", 0.1667, 0.1667, 0.2472], ["H", 0.3333, 0.5, 0.2472], ["H", 0.5, 0.8333, 0.2472], ["H", 0.6667, 0.6667, 0.2472], ["H", 0.6667, 0.1667, 0.2472], ["H", 0.8333, 0.5, 0.2472], ["H", 0.0, 0.8333, 0.2472], ["H", 1.0, 0.3333, 0.2472], ["O", 0.81, 0.7928, 0.8216], ["O", 0.4793, 0.3976, 0.9105], ["Hf", 0.6503, 0.6129, 0.6352], ["P", 0.5071, 0.9625, 0.9346], ["P", 0.7888, 0.8355, 0.696], ["O", 0.0641, 0.8916, 0.7657], ["O", 0.3182, 0.167, 0.9614], ["O", 0.7501, 0.0836, 0.6086], ["O", 0.3392, 0.6788, 0.8284], ["O", 0.8823, 0.0028, 0.9126], ["O", 0.8511, 0.209, 0.9644], ["O", 0.617, 0.2046, 0.642], ["O", 0.175, 0.757, 0.7852], ["O", 0.0926, 0.6846, 0.8451], ["O", 0.7141, 0.91, 0.8633], ["P", 0.1778, 0.8987, 0.7842], ["O", 0.4729, 0.5067, 0.6121], ["O", 0.1295, 0.8006, 0.6129], ["Hf", 0.3417, 0.383, 0.938], ["O", 0.9816, 0.1517, 0.8686], ["O", 0.7494, 0.9353, 0.6836], ["O", 0.9901, 0.8787, 0.8661], ["O", 0.5985, 0.5939, 0.8006], ["Hf", 0.9893, 0.1794, 0.9428], ["Hf", 0.1254, 0.6059, 0.8129], ["O", 0.031, 0.0107, 0.6139], ["O", 0.1677, 0.1869, 0.6579], ["O", 0.8483, 0.6222, 0.7774], ["O", 0.1618, 0.4075, 0.6616], ["Hf", 0.0612, 0.0584, 0.8886], ["Hf", 0.7464, 0.9882, 0.6411], ["O", 0.4536, 0.7961, 0.8769], ["O", 0.6793, 0.384, 0.7988], ["Hf", 0.49, 0.1338, 0.8792], ["O", 0.1586, 0.7195, 0.9069], ["O", 0.3929, 0.4765, 0.8389], ["P", 0.8167, 0.4759, 0.7828], ["O", 0.1663, 0.1778, 0.9213], ["Hf", 0.8171, 0.8233, 0.9381], ["O", 0.1578, 0.9337, 0.8142], ["P", 0.0966, 0.2662, 0.6464], ["O", 0.1554, 0.3186, 0.9642], ["Hf", 0.5031, 0.1527, 0.789], ["O", 0.6058, 0.8203, 0.8114], ["O", 0.4194, 0.2421, 0.8101], ["O", 0.5723, 0.1972, 0.7484], ["Hf", 0.3079, 0.6694, 0.9016], ["O", 0.5658, 0.9704, 0.6546], ["P", 0.4974, 0.0496, 0.6412], ["O", 0.6854, 0.4843, 0.6607], ["Hf", 0.8025, 0.3415, 0.9362], ["O", 0.4566, 0.9929, 0.612], ["O", 0.7523, 0.8091, 0.7725], ["Hf", 0.8783, 0.7757, 0.7466], ["O", 0.1616, 0.327, 0.6165], ["O", 0.6862, 0.8106, 0.6185], ["O", 0.4176, 0.0214, 0.919], ["O", 0.158, 0.4437, 0.8225], ["Hf", 0.6576, 0.4666, 0.8936], ["O", 0.4214, 0.8052, 0.9348], ["O", 0.6539, 0.2785, 0.9049], ["O", 0.0476, 0.8454, 0.6552], ["P", 0.2887, 0.5277, 0.8407], ["Hf", 0.7146, 0.5499, 0.7], ["O", 0.4769, 0.4885, 0.9655], ["Hf", 0.1726, 0.8835, 0.853], ["O", 0.7869, 0.7363, 0.673], ["O", 0.3144, 0.6575, 0.6143], ["O", 0.3304, 0.1612, 0.6113], ["O", 0.9345, 0.4716, 0.7983], ["Hf", 0.1925, 0.0418, 0.6376], ["O", 0.986, 0.5167, 0.9594], ["P", 0.0033, 0.734, 0.6332], ["O", 0.2974, 0.5206, 0.925], ["Hf", 0.5378, 0.4266, 0.8262], ["O", 0.6857, 0.5666, 0.856], ["O", 0.9, 0.3918, 0.6073], ["O", 0.3671, 0.0291, 0.656], ["O", 0.3765, 0.961, 0.8535], ["O", 0.8858, 0.6434, 0.7202], ["Hf", 0.7816, 0.7745, 0.8628], ["O", 0.8042, 0.3989, 0.7548], ["O", 0.9652, 0.0077, 0.9634], ["O", 0.9103, 0.2593, 0.9136], ["Hf", 0.7953, 0.0962, 0.8861], ["O", 0.0323, 0.8812, 0.9217], ["Hf", 0.2355, 0.0184, 0.9335], ["O", 0.9225, 0.9118, 0.7137], ["O", 0.7168, 0.3498, 0.7059], ["O", 0.8466, 0.5258, 0.9156], ["O", 0.3188, 0.008, 0.7734], ["O", 0.8683, 0.7073, 0.6161], ["P", 0.6664, 0.3376, 0.7351], ["O", 0.6776, 0.8197, 0.9622], ["O", 0.6402, 0.0978, 0.8641], ["O", 0.2436, 0.5218, 0.8704], ["Hf", 0.0153, 0.6836, 0.935], ["O", 0.6896, 0.7182, 0.7175], ["O", 0.2504, 0.051, 0.8855], ["P", 0.6901, 0.7546, 0.8009], ["O", 0.537, 0.3116, 0.8614], ["O", 0.5262, 0.0206, 0.9636], ["Hf", 0.5332, 0.9008, 0.8416], ["O", 0.5034, 0.6068, 0.6596], ["O", 0.6769, 0.4434, 0.6084], ["Hf", 0.7778, 0.3971, 0.6355], ["O", 0.6083, 0.4386, 0.7363], ["O", 0.7375, 0.6966, 0.9035], ["O", 0.6458, 0.0244, 0.9197], ["O", 0.1778, 0.8538, 0.9605], ["O", 0.6754, 0.3326, 0.9638], ["O", 0.9645, 0.5921, 0.6453], ["Hf", 0.3344, 0.5285, 0.6365], ["O", 0.548, 0.038, 0.8106], ["O", 0.8656, 0.7008, 0.9616], ["O", 0.9395, 0.178, 0.6489]]}, "structure_after_r2scan": {"lattice_angstrom": [[9.567, 5.524, 0.0], [-9.567, 5.524, 0.0], [0.0, 0.0, 48.74]], "sites_fractional": [["Ga", 0.9908, 0.4833, 0.5755], ["Ga", 0.1673, 0.8296, 0.574], ["Ga", 0.005, 0.0018, 0.5772], ["Ga", 0.1673, 0.3271, 0.5755], ["Ga", 0.3345, 0.6668, 0.5778], ["Ga", 0.3353, 0.1635, 0.5746], ["Ga", 0.4974, 0.4973, 0.5742], ["Ga", 0.6752, 0.8385, 0.5793], ["Ga", 0.5046, 0.0037, 0.5754], ["Ga", 0.6703, 0.3468, 0.5751], ["Ga", 0.8425, 0.6713, 0.5745], ["Ga", 0.8304, 0.1709, 0.5775], ["N", 0.163, 0.6575, 0.5641], ["N", 0.3335, 0.9948, 0.5616], ["N", 0.1695, 0.166, 0.5621], ["N", 0.3308, 0.4987, 0.5629], ["N", 0.505, 0.8332, 0.5646], ["N", 0.4992, 0.3334, 0.5617], ["N", 0.6704, 0.6675, 0.5642], ["N", 0.8377, 0.9996, 0.5632], ["N", 0.6664, 0.1753, 0.5629], ["N", 0.839, 0.5062, 0.5611], ["N", 0.0043, 0.8362, 0.5618], ["N", 0.0033, 0.3252, 0.5619], ["Ga", 0.1661, 0.6647, 0.5231], ["Ga", 0.3335, 0.9995, 0.5221], ["Ga", 0.1663, 0.1663, 0.5225], ["Ga", 0.3321, 0.4996, 0.5227], ["Ga", 0.5014, 0.8332, 0.5236], ["Ga", 0.4999, 0.333, 0.5221], ["Ga", 0.6677, 0.6679, 0.5232], ["Ga", 0.8341, 0.9996, 0.5235], ["Ga", 0.667, 0.168, 0.5228], ["Ga", 0.8342, 0.501, 0.5218], ["Ga", 0.0005, 0.8346, 0.5222], ["Ga", 0.0002, 0.3313, 0.5223], ["N", 0.0, 0.5, 0.5092], ["N", 0.1667, 0.8333, 0.5092], ["N", 0.0, 0.0, 0.5092], ["N", 0.1667, 0.3333, 0.5092], ["N", 0.3333, 0.6667, 0.5092], ["N", 0.3333, 0.1667, 0.5092], ["N", 0.5, 0.5, 0.5092], ["N", 0.6667, 0.8333, 0.5092], ["N", 0.5, 0.0, 0.5092], ["N", 0.6667, 0.3333, 0.5092], ["N", 0.8333, 0.6667, 0.5092], ["N", 0.8333, 0.1667, 0.5092], ["Ga", 0.0, 0.5, 0.4691], ["Ga", 0.1667, 0.8333, 0.4691], ["Ga", 0.0, 0.0, 0.4691], ["Ga", 0.1667, 0.3333, 0.4691], ["Ga", 0.3333, 0.6667, 0.4691], ["Ga", 0.3333, 0.1667, 0.4691], ["Ga", 0.5, 0.5, 0.4691], ["Ga", 0.6667, 0.8333, 0.4691], ["Ga", 0.5, 0.0, 0.4691], ["Ga", 0.6667, 0.3333, 0.4691], ["Ga", 0.8333, 0.6667, 0.4691], ["Ga", 0.8333, 0.1667, 0.4691], ["N", 0.1667, 0.6667, 0.456], ["N", 0.3333, 1.0, 0.456], ["N", 0.1667, 0.1667, 0.456], ["N", 0.3333, 0.5, 0.456], ["N", 0.5, 0.8333, 0.456], ["N", 0.5, 0.3333, 0.456], ["N", 0.6667, 0.6667, 0.456], ["N", 0.8333, 1.0, 0.456], ["N", 0.6667, 0.1667, 0.456], ["N", 0.8333, 0.5, 0.456], ["N", 0.0, 0.8333, 0.456], ["N", 1.0, 0.3333, 0.456], ["Ga", 0.1667, 0.6667, 0.4158], ["Ga", 0.3333, 1.0, 0.4158], ["Ga", 0.1667, 0.1667, 0.4158], ["Ga", 0.3333, 0.5, 0.4158], ["Ga", 0.5, 0.8333, 0.4158], ["Ga", 0.5, 0.3333, 0.4158], ["Ga", 0.6667, 0.6667, 0.4158], ["Ga", 0.8333, 1.0, 0.4158], ["Ga", 0.6667, 0.1667, 0.4158], ["Ga", 0.8333, 0.5, 0.4158], ["Ga", 0.0, 0.8333, 0.4158], ["Ga", 1.0, 0.3333, 0.4158], ["N", 0.0, 0.5, 0.4027], ["N", 0.1667, 0.8333, 0.4027], ["N", 0.0, 0.0, 0.4027], ["N", 0.1667, 0.3333, 0.4027], ["N", 0.3333, 0.6667, 0.4027], ["N", 0.3333, 0.1667, 0.4027], ["N", 0.5, 0.5, 0.4027], ["N", 0.6667, 0.8333, 0.4027], ["N", 0.5, 0.0, 0.4027], ["N", 0.6667, 0.3333, 0.4027], ["N", 0.8333, 0.6667, 0.4027], ["N", 0.8333, 0.1667, 0.4027], ["Ga", 0.0, 0.5, 0.3625], ["Ga", 0.1667, 0.8333, 0.3625], ["Ga", 0.0, 0.0, 0.3625], ["Ga", 0.1667, 0.3333, 0.3625], ["Ga", 0.3333, 0.6667, 0.3625], ["Ga", 0.3333, 0.1667, 0.3625], ["Ga", 0.5, 0.5, 0.3625], ["Ga", 0.6667, 0.8333, 0.3625], ["Ga", 0.5, 0.0, 0.3625], ["Ga", 0.6667, 0.3333, 0.3625], ["Ga", 0.8333, 0.6667, 0.3625], ["Ga", 0.8333, 0.1667, 0.3625], ["N", 0.1667, 0.6667, 0.3494], ["N", 0.3333, 1.0, 0.3494], ["N", 0.1667, 0.1667, 0.3494], ["N", 0.3333, 0.5, 0.3494], ["N", 0.5, 0.8333, 0.3494], ["N", 0.5, 0.3333, 0.3494], ["N", 0.6667, 0.6667, 0.3494], ["N", 0.8333, 1.0, 0.3494], ["N", 0.6667, 0.1667, 0.3494], ["N", 0.8333, 0.5, 0.3494], ["N", 0.0, 0.8333, 0.3494], ["N", 1.0, 0.3333, 0.3494], ["H", 0.3333, 1.0, 0.3285], ["H", 0.1667, 0.1667, 0.3285], ["H", 0.3333, 0.5, 0.3285], ["H", 0.5, 0.8333, 0.3285], ["H", 0.6667, 0.6667, 0.3285], ["H", 0.6667, 0.1667, 0.3285], ["H", 0.8333, 0.5, 0.3285], ["H", 0.0, 0.8333, 0.3285], ["H", 1.0, 0.3333, 0.3285], ["Ga", 0.9955, 0.4993, 0.997], ["Ga", 0.1676, 0.8387, 0.9982], ["Ga", 0.9948, 0.0011, 0.0002], ["Ga", 0.1624, 0.3321, 0.0011], ["Ga", 0.3324, 0.6663, 0.0055], ["Ga", 0.332, 0.1696, 0.9991], ["Ga", 0.5009, 0.5008, 0.0008], ["Ga", 0.6673, 0.8325, 0.9987], ["Ga", 0.5012, 0.002, 0.0009], ["Ga", 0.6636, 0.3332, 0.9998], ["Ga", 0.834, 0.6679, 0.9987], ["Ga", 0.8297, 0.1703, 0.0011], ["N", 0.1642, 0.6683, 0.0112], ["N", 0.3333, 0.0017, 0.0122], ["N", 0.1642, 0.1657, 0.0134], ["N", 0.3302, 0.4994, 0.0139], ["N", 0.5002, 0.833, 0.0129], ["N", 0.4976, 0.3321, 0.0135], ["N", 0.6686, 0.6674, 0.013], ["N", 0.8287, 0.0018, 0.0135], ["N", 0.6638, 0.1673, 0.0141], ["N", 0.8337, 0.5023, 0.0124], ["N", 0.0009, 0.8358, 0.0124], ["N", 0.9992, 0.339, 0.0133], ["Ga", 0.164, 0.6665, 0.053], ["Ga", 0.333, 0.0006, 0.0527], ["Ga", 0.1664, 0.166, 0.0532], ["Ga", 0.333, 0.4985, 0.0541], ["Ga", 0.5021, 0.8347, 0.0537], ["Ga", 0.4998, 0.3325, 0.0531], ["Ga", 0.6678, 0.667, 0.0529], ["Ga", 0.8328, 0.0003, 0.0531], ["Ga", 0.6668, 0.1674, 0.0535], ["Ga", 0.8334, 0.5005, 0.0525], ["Ga", 0.9997, 0.8336, 0.0526], ["Ga", 0.9998, 0.3346, 0.0531], ["N", 0.0, 0.5, 0.0664], ["N", 0.1667, 0.8333, 0.0664], ["N", 0.0, 0.0, 0.0664], ["N", 0.1667, 0.3333, 0.0664], ["N", 0.3333, 0.6667, 0.0664], ["N", 0.3333, 0.1667, 0.0664], ["N", 0.5, 0.5, 0.0664], ["N", 0.6667, 0.8333, 0.0664], ["N", 0.5, 0.0, 0.0664], ["N", 0.6667, 0.3333, 0.0664], ["N", 0.8333, 0.6667, 0.0664], ["N", 0.8333, 0.1667, 0.0664], ["Ga", 0.0, 0.5, 0.1066], ["Ga", 0.1667, 0.8333, 0.1066], ["Ga", 0.0, 0.0, 0.1066], ["Ga", 0.1667, 0.3333, 0.1066], ["Ga", 0.3333, 0.6667, 0.1066], ["Ga", 0.3333, 0.1667, 0.1066], ["Ga", 0.5, 0.5, 0.1066], ["Ga", 0.6667, 0.8333, 0.1066], ["Ga", 0.5, 0.0, 0.1066], ["Ga", 0.6667, 0.3333, 0.1066], ["Ga", 0.8333, 0.6667, 0.1066], ["Ga", 0.8333, 0.1667, 0.1066], ["N", 0.1667, 0.6667, 0.1197], ["N", 0.3333, 1.0, 0.1197], ["N", 0.1667, 0.1667, 0.1197], ["N", 0.3333, 0.5, 0.1197], ["N", 0.5, 0.8333, 0.1197], ["N", 0.5, 0.3333, 0.1197], ["N", 0.6667, 0.6667, 0.1197], ["N", 0.8333, 1.0, 0.1197], ["N", 0.6667, 0.1667, 0.1197], ["N", 0.8333, 0.5, 0.1197], ["N", 0.0, 0.8333, 0.1197], ["N", 1.0, 0.3333, 0.1197], ["Ga", 0.1667, 0.6667, 0.1599], ["Ga", 0.3333, 1.0, 0.1599], ["Ga", 0.1667, 0.1667, 0.1599], ["Ga", 0.3333, 0.5, 0.1599], ["Ga", 0.5, 0.8333, 0.1599], ["Ga", 0.5, 0.3333, 0.1599], ["Ga", 0.6667, 0.6667, 0.1599], ["Ga", 0.8333, 1.0, 0.1599], ["Ga", 0.6667, 0.1667, 0.1599], ["Ga", 0.8333, 0.5, 0.1599], ["Ga", 0.0, 0.8333, 0.1599], ["Ga", 1.0, 0.3333, 0.1599], ["N", 0.0, 0.5, 0.173], ["N", 0.1667, 0.8333, 0.173], ["N", 0.0, 0.0, 0.173], ["N", 0.1667, 0.3333, 0.173], ["N", 0.3333, 0.6667, 0.173], ["N", 0.3333, 0.1667, 0.173], ["N", 0.5, 0.5, 0.173], ["N", 0.6667, 0.8333, 0.173], ["N", 0.5, 0.0, 0.173], ["N", 0.6667, 0.3333, 0.173], ["N", 0.8333, 0.6667, 0.173], ["N", 0.8333, 0.1667, 0.173], ["Ga", 0.0, 0.5, 0.2131], ["Ga", 0.1667, 0.8333, 0.2131], ["Ga", 0.0, 0.0, 0.2131], ["Ga", 0.1667, 0.3333, 0.2131], ["Ga", 0.3333, 0.6667, 0.2131], ["Ga", 0.3333, 0.1667, 0.2131], ["Ga", 0.5, 0.5, 0.2131], ["Ga", 0.6667, 0.8333, 0.2131], ["Ga", 0.5, 0.0, 0.2131], ["Ga", 0.6667, 0.3333, 0.2131], ["Ga", 0.8333, 0.6667, 0.2131], ["Ga", 0.8333, 0.1667, 0.2131], ["N", 0.1667, 0.6667, 0.2263], ["N", 0.3333, 1.0, 0.2263], ["N", 0.1667, 0.1667, 0.2263], ["N", 0.3333, 0.5, 0.2263], ["N", 0.5, 0.8333, 0.2263], ["N", 0.5, 0.3333, 0.2263], ["N", 0.6667, 0.6667, 0.2263], ["N", 0.8333, 1.0, 0.2263], ["N", 0.6667, 0.1667, 0.2263], ["N", 0.8333, 0.5, 0.2263], ["N", 0.0, 0.8333, 0.2263], ["N", 1.0, 0.3333, 0.2263], ["H", 0.3333, 1.0, 0.2472], ["H", 0.1667, 0.1667, 0.2472], ["H", 0.3333, 0.5, 0.2472], ["H", 0.5, 0.8333, 0.2472], ["H", 0.6667, 0.6667, 0.2472], ["H", 0.6667, 0.1667, 0.2472], ["H", 0.8333, 0.5, 0.2472], ["H", 0.0, 0.8333, 0.2472], ["H", 1.0, 0.3333, 0.2472], ["O", 0.7793, 0.7686, 0.8214], ["O", 0.4691, 0.3778, 0.911], ["Hf", 0.6639, 0.6045, 0.6347], ["P", 0.495, 0.948, 0.9345], ["P", 0.7896, 0.8345, 0.6968], ["O", 0.0193, 0.8584, 0.773], ["O", 0.3119, 0.1638, 0.9612], ["O", 0.7466, 0.0663, 0.608], ["O", 0.2989, 0.6454, 0.8279], ["O", 0.8742, 0.9925, 0.912], ["O", 0.847, 0.2032, 0.9639], ["O", 0.6246, 0.1965, 0.6429], ["O", 0.1354, 0.7217, 0.7868], ["O", 0.0447, 0.6387, 0.8451], ["O", 0.703, 0.8973, 0.8629], ["P", 0.1394, 0.864, 0.7895], ["O", 0.4825, 0.504, 0.6122], ["O", 0.1421, 0.8145, 0.6124], ["Hf", 0.3348, 0.3715, 0.9383], ["O", 0.97, 0.1358, 0.8673], ["O", 0.7705, 0.9477, 0.6838], ["O", 0.9735, 0.858, 0.8671], ["O", 0.5613, 0.5671, 0.8025], ["Hf", 0.9831, 0.1704, 0.9419], ["Hf", 0.0809, 0.5647, 0.8129], ["O", 0.029, 0.0042, 0.6142], ["O", 0.1687, 0.1777, 0.6575], ["O", 0.81, 0.5921, 0.7786], ["O", 0.1688, 0.401, 0.662], ["Hf", 0.0526, 0.0456, 0.8873], ["Hf", 0.7539, 0.98, 0.6411], ["O", 0.4436, 0.751, 0.8755], ["O", 0.6395, 0.3557, 0.8], ["Hf", 0.4755, 0.1151, 0.88], ["O", 0.1446, 0.7196, 0.901], ["O", 0.3554, 0.4477, 0.8415], ["P", 0.7736, 0.4434, 0.7826], ["O", 0.156, 0.1685, 0.9206], ["Hf", 0.808, 0.8138, 0.9373], ["O", 0.1373, 0.8934, 0.8204], ["P", 0.1029, 0.2616, 0.6462], ["O", 0.1482, 0.312, 0.9637], ["Hf", 0.4569, 0.1268, 0.7909], ["O", 0.5751, 0.7975, 0.8117], ["O", 0.379, 0.2171, 0.813], ["O", 0.5037, 0.1857, 0.7497], ["Hf", 0.2931, 0.651, 0.9002], ["O", 0.5688, 0.9583, 0.6535], ["P", 0.5025, 0.042, 0.6413], ["O", 0.7166, 0.4913, 0.6611], ["Hf", 0.7979, 0.3328, 0.9354], ["O", 0.4625, 0.9947, 0.6116], ["O", 0.7099, 0.7749, 0.7725], ["Hf", 0.8478, 0.7507, 0.7486], ["O", 0.1735, 0.3266, 0.6166], ["O", 0.6901, 0.7998, 0.619], ["O", 0.4098, 0.0154, 0.9207], ["O", 0.1207, 0.407, 0.8232], ["Hf", 0.6463, 0.4511, 0.8937], ["O", 0.3991, 0.7913, 0.9336], ["O", 0.6485, 0.2654, 0.9045], ["O", 0.0489, 0.8302, 0.6553], ["P", 0.2497, 0.4981, 0.8414], ["Hf", 0.6728, 0.538, 0.699], ["O", 0.4716, 0.486, 0.9649], ["Hf", 0.1458, 0.8298, 0.8603], ["O", 0.7851, 0.7363, 0.6733], ["O", 0.3313, 0.6509, 0.6154], ["O", 0.3268, 0.1537, 0.6112], ["O", 0.8934, 0.4322, 0.7957], ["Hf", 0.1931, 0.0306, 0.6373], ["O", 0.9882, 0.5152, 0.9584], ["P", 0.0134, 0.7287, 0.6319], ["O", 0.2903, 0.5055, 0.923], ["Hf", 0.5032, 0.402, 0.8283], ["O", 0.6613, 0.5482, 0.8566], ["O", 0.8866, 0.3662, 0.6048], ["O", 0.3716, 0.0214, 0.6557], ["O", 0.3535, 0.9227, 0.8591], ["O", 0.8374, 0.6141, 0.7213], ["Hf", 0.7647, 0.7573, 0.8626], ["O", 0.7458, 0.3692, 0.7539], ["O", 0.9628, 0.0009, 0.9628], ["O", 0.9002, 0.2463, 0.9128], ["Hf", 0.7847, 0.0823, 0.8849], ["O", 0.0223, 0.871, 0.9214], ["Hf", 0.2252, 0.0136, 0.9333], ["O", 0.9173, 0.895, 0.7161], ["O", 0.6447, 0.3249, 0.7061], ["O", 0.8422, 0.5166, 0.9148], ["O", 0.2749, 0.9759, 0.7766], ["O", 0.8773, 0.7025, 0.6152], ["P", 0.6038, 0.3224, 0.7358], ["O", 0.6731, 0.8166, 0.9618], ["O", 0.6231, 0.0782, 0.8638], ["O", 0.1999, 0.4981, 0.8707], ["Hf", 0.0085, 0.6769, 0.9338], ["O", 0.6729, 0.7224, 0.7162], ["O", 0.2405, 0.0371, 0.8874], ["P", 0.6555, 0.7269, 0.8015], ["O", 0.5203, 0.2917, 0.8622], ["O", 0.5252, 0.0048, 0.9636], ["Hf", 0.5126, 0.8812, 0.8422], ["O", 0.5129, 0.5692, 0.6626], ["O", 0.6821, 0.4363, 0.61], ["Hf", 0.7857, 0.3877, 0.6362], ["O", 0.5626, 0.4358, 0.7371], ["O", 0.7258, 0.6823, 0.9038], ["O", 0.6286, 0.0022, 0.9181], ["O", 0.1719, 0.846, 0.9596], ["O", 0.6728, 0.3287, 0.9631], ["O", 0.9855, 0.5839, 0.6394], ["Hf", 0.3466, 0.5199, 0.6381], ["O", 0.5057, 0.0129, 0.8126], ["O", 0.8606, 0.6924, 0.9605], ["O", 0.9451, 0.1793, 0.6469]]}, "definitions": "The barrier for holes is the channel's valence edge less the insulator's, and that for electrons is the insulator's conduction edge less the channel's. By our own rule, the glass's valence edge passes over one filled level for every 20 anions, which in oxides usually puts it 0.2 to 0.7 eV under the highest, and with nitrogen can put it further. Its conduction edge passes over up to as many empty levels that are spread over fewer than ten atoms.", "run_times": ["r²SCAN and HSE06 on the channel's crystal (4 atoms): 11 s on 16 vCPUs (Intel Xeon).", "melt, quench and vibrations of the glass with PET-MAD, 6 runs (104 atoms): 1,582 to 1,997 s each on 4 vCPUs (AMD EPYC).", "r²SCAN relaxation of the glass in the DFT code, 6 runs (104 atoms): 281 to 667 s each on 16 vCPUs (AMD EPYC, Intel Xeon).", "levels of the glass in the DFT code, once with HSE06 and twice with dielectric-dependent PBE0, 6 runs (104 atoms): 395 to 1,050 s each on 16 vCPUs (AMD EPYC, Intel Xeon).", "melt and quench of the insulator on the channel with PET-MAD, 10 runs (284 atoms): 604 to 2,083 s each on 16 vCPUs (AMD EPYC, Intel Xeon).", "r²SCAN relaxation of the stack in the DFT code, 10 runs (374 atoms): 382 to 933 s each on 16 vCPUs (AMD EPYC, Intel Xeon)."]}